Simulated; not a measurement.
{"step": "CH3OH* → CH3* + OH*", "face": "Al₃Sc(111)", "about": "Part of a network of reactions for the thermal atomic layer deposition of Al3Sc on itself. The slab was cut from the crystal at rev-vdW-DF2's lattice (a = 4.094 Å), and is 7.3 Å thick, with its lowest 50% of atoms held and Al and Sc outermost. In rev-vdW-DF2 it had the lowest surface energy of 9 endings of 5 low-index faces that aren't polar, each in its smallest cell, at chemical potentials midway between those of the film's equilibria with its two neighbouring solids. In rev-vdW-DF2's tests of this slab with Cl, CO and an adatom, a finer k-mesh than the energies' moved an energy of adsorption by up to 0.03 eV (2.3%), a wider cell (where the site was the same) by 0.04 eV (2.8%), and more held layers by 0.11 eV (7.6%), where the percentages are of those energies' mean size.", "method": "Plane-wave PAW DFT in our DFT code. rev-vdW-DF2 made the structures and vibrations, from starts that learned potentials proposed, and r²SCAN+rVV10, optB88-vdW and RPBE are single points on those structures. optB88-vdW is close kin to rev-vdW-DF2, so their agreement shows little, and RPBE has no dispersion, so it binds large fragments too weakly. A star marks what is adsorbed. Each fragment is alone in its cell on a clean face, where a film that grows is crowded and rough. Energies are electronic, with no zero-point energy unless they say so. The slab is Al48Sc16, with its lowest 32 atoms held, in a cell of 1.16 nm² by 25 Å, with a dipole correction. Its k-mesh is 2×2 shifted for structures and 3×3 shifted for energies, which are extrapolated from a Gaussian smearing of 0.2 eV. Each energy had a search for lower electronic states. rev-vdW-DF2's also tested for a magnet, and the other methods have spin only where it found one. Wavenumbers are with the slab held still, so by the reduced mass the stretch of a bond to one of its atoms is too low, by up to about half where that atom is much the lighter. Reactants and products are each at their lowest found, and apart, from runs that aren't among those timed here. Free molecules and solids were relaxed in rev-vdW-DF2 too, in cells and meshes of their own, and each method has one cutoff for them and the slab. Atoms count as bonded within 1.22 times the sum of their covalent radii plus 0.1 Å, and hollows of different stacking aren't told apart.", "search": "The learned potential PET-MAD began 18 scans and 40 guesses with the bonds half made, and refined the lowest, which it also tried at 24 other places. Another learned potential climbed from 32 copies of the lowest tops. DFT tried 3 of the lowest paths, and a lower one may exist. Moves between sites and conformers are taken to be faster than the step. One calculator jumped between all these structures, which is the likely cause of any warning on its trajectory's energy.", "known_errors": ["Against 15 barriers of small molecules on Ru, Rh, Ir and NiAl, derived from measurements (three are those of functionals that match molecular beams, one of them RPBE), the mean absolute error was 0.41 eV (46% of the mean size) in rev-vdW-DF2, 0.50 (55%) in r²SCAN+rVV10, 0.35 (39%) in optB88-vdW and 0.16 (18%) in RPBE. On average rev-vdW-DF2 put the 7 from the gas 0.56 eV (77%) too low, the 5 splittings on the surface 0.29 eV (31%) too low and the 3 recombinations 0.28 eV (22%) too high. In rev-vdW-DF2, 29 differences between them of over 0.2 eV (0.87 on average) were 58% off, and 86% had the right sign. So rev-vdW-DF2 missed our pass mark (0.2 eV and 25%, with differences under 50% off and 85% right in sign). RPBE met it. Trends between faces are barely tested. No measured case had a halogen, a precursor or a large ligand, or was on Mo or a silicide.", "A random 162 steps were searched again on PET-MAD alone, about three times as hard and from another seed. In rev-vdW-DF2 its top was over 0.1 eV lower (about 14% of a typical barrier) in 24, and that much higher in 11. Only 10 of the lower ones were converged saddles that lead to the products, and those were at most 0.5 eV lower.", "As a test of the program alone, VASP made r²SCAN+rVV10 single points on the same structures for 1099 steps of smaller fragments without spin. Its barriers differed from our DFT code's by a mean 0.004 eV (0.6% of their mean size), and by at most 0.03."], "outcome": "The top is a saddle that was converged on DFT's forces, with a negative curvature along its mode. DFT relaxations from its two sides gave the structures before and after it. Those could stop at 0.05 eV/Å, so either may be a shelf and no true minimum.", "top_above_the_reactants_eV": {"rev-vdW-DF2": 1.1, "r²SCAN+rVV10": 1.13, "optB88-vdW": 1.05, "RPBE": 1.19, "range": "0.14 eV, 13% of their mean size (0.08 eV without RPBE)"}, "top_above_the_free_molecule_eV": {"rev-vdW-DF2": 0.2, "r²SCAN+rVV10": 0.15, "optB88-vdW": 0.12, "RPBE": 0.78, "range": "0.66 eV, 211% of their mean size (0.08 eV without RPBE)", "signs": "agree"}, "reaction_energy_eV": {"rev-vdW-DF2": -1.5, "r²SCAN+rVV10": -1.64, "optB88-vdW": -1.55, "RPBE": -1.18, "range": "0.46 eV, 31% of their mean size (0.14 eV without RPBE)", "signs": "agree"}, "rates": {"about": "By transition-state theory, at kT/h over the highest in free energy of the top and the two sides, with no tunnelling, diffusion or count of equivalent paths. Where two fragments meet, a constant is per site, and is to be multiplied by both coverages. The adsorbate's atoms vibrate harmonically on a rigid slab, with imaginary modes and those under 50 cm⁻¹ raised to that, which understates the entropy of what is loosely bound.", "°C": [200, 300, 400], "forward": {"rev-vdW-DF2_zero_point_change_to_the_top_eV": -0.14, "rev-vdW-DF2_prefactor_over_the_top_at_300_°C_per_s": "4.9e+12", "log10_rate_constant_per_s": {"rev-vdW-DF2": [2.4, 4.3, 5.6], "r²SCAN+rVV10": [2.1, 4.1, 5.4], "optB88-vdW": [2.9, 4.7, 6.0], "RPBE": [1.4, 3.5, 4.9], "range": [1.5, 1.2, 1.1], "range_without_RPBE": [0.8, 0.6, 0.6]}}, "backward": {"rev-vdW-DF2_zero_point_change_to_the_top_eV": -0.03, "rev-vdW-DF2_prefactor_over_the_top_at_300_°C_per_s": "8.9e+13", "log10_rate_constant_per_s": {"rev-vdW-DF2": [-13.5, -8.7, -5.2], "r²SCAN+rVV10": [-15.3, -10.1, -6.5], "optB88-vdW": [-13.5, -8.6, -5.2], "RPBE": [-11.1, -6.7, -3.6], "range": [4.2, 3.4, 2.9], "range_without_RPBE": [1.8, 1.5, 1.3]}}, "from_the_gas": {"about": "Of an ideal gas that is trapped at every collision, and then either leaves or takes this step, on 15 sites a nm².", "collisions_per_site_and_s_at_10_Pa": [14000.0, 13000.0, 12000.0], "log10_chance_per_collision": {"rev-vdW-DF2": [-4.4, -4.0, -3.6], "r²SCAN+rVV10": [-3.8, -3.5, -3.2], "optB88-vdW": [-3.5, -3.2, -3.0], "RPBE": [-10.5, -9.0, -8.0], "range": [7.0, 5.8, 5.0], "range_without_RPBE": [0.9, 0.8, 0.6]}}}, "in_rev-vdW-DF2": {"apart": {"CH3OH*": "O to 1 Sc", "CH3*": "C to 1 Al and 1 Sc; H to 1 Sc", "OH*": "O to 2 Al and 1 Sc"}, "along_the_path": {"before": {"eV_against_the_top_on_the_structures_mesh": -1.1, "parting_C1–O5_Å": 1.45, "bonded": "O to 1 Sc"}, "top": {"eV_against_the_top_on_the_structures_mesh": 0.0, "parting_C1–O5_Å": 2.02, "bonded": "O to 1 Al and 1 Sc"}, "after": {"eV_against_the_top_on_the_structures_mesh": -2.47, "parting_C1–O5_Å": 3.28, "bonded": "C to 1 Al and 1 Sc; H to 1 Sc; O to 1 Al and 1 Sc"}}, "at_the_top": {"bonds_to_the_slab_Å": {"O5–Al(s)": [1.98], "O5–Sc(s)": [2.27]}, "own_bonds_Å": {"C1–H2": 1.09, "C1–H3": 1.09, "C1–H4": 1.09, "O5–H6": 0.98}, "bader_charge_e": -0.58, "bader_charges_e": {"C1": 0.02, "H2": 0.05, "H3": 0.04, "H4": 0.05, "O5": -1.28, "H6": 0.54}, "work_function_eV": {"clean": 4.43, "with_it": 3.95}, "d_band_centre_of_the_bonded_atoms_when_clean_eV": 1.95, "moment_of_the_cell_μB": 0.43, "largest_move_of_a_slab_atom_Å": 0.23, "wavenumbers_cm-1": "496i 52 80 89 166 256 292 588 627 647 773 937 1364 1368 3007 3172 3179 3444", "structure_Å": "C1 0.00 0.00 3.08; H2 0.04 -1.06 2.82; H3 -0.69 0.30 3.87; H4 0.91 0.59 2.95; O5 -1.04 0.69 1.49; H6 -1.82 1.10 1.93; Sc(s) -0.22 2.08 -0.10; Al(s) -1.72 -0.45 0.02"}}, "notes": ["No barrier was sought between the gas and its adsorbed state."], "run_times": ["a search for a fragment's poses with the learned potential PET-MAD (70 atoms): 128 s on 16 vCPUs (AMD EPYC).", "a search for a step's saddles with the learned potential PET-MAD (70 atoms): 976 s on 16 vCPUs (AMD EPYC).", "rev-vdW-DF2 search for a saddle and its ends in our DFT code, with the learned potential PET-MAD choosing the steps, 3 runs (70 atoms): 365 to 1,476 s each on 16 vCPUs (AMD EPYC, Intel Xeon).", "rev-vdW-DF2 relaxation of a slab in our DFT code (64 atoms): 17 s on 16 vCPUs (AMD EPYC).", "rev-vdW-DF2 single point on a slab in our DFT code, with a search for lower electronic states, 4 runs (64 to 70 atoms): 14 to 837 s each on 16 vCPUs (AMD EPYC, Intel Xeon).", "r²SCAN+rVV10 single point on a slab in our DFT code, with a search for lower electronic states, 3 runs (64 to 70 atoms): 59 to 270 s each on 16 vCPUs (AMD EPYC, Intel Xeon).", "optB88-vdW single point on a slab in our DFT code, with a search for lower electronic states, 3 runs (64 to 70 atoms): 23 to 179 s each on 16 vCPUs (AMD EPYC, Intel Xeon).", "RPBE single point on a slab in our DFT code, with a search for lower electronic states, 3 runs (64 to 70 atoms): 12 to 173 s each on 16 vCPUs (AMD EPYC, Intel Xeon).", "searches for saddles and their ends with a learned potential, and not DFT (70 atoms): 32 s on one shared H100.", "rev-vdW-DF2 force constants of an adsorbate by finite differences in our DFT code, 2 runs (70 atoms): 354 to 988 s each on 16 vCPUs (AMD EPYC, Intel Xeon)."]}